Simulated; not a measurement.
{"formula": "WOI3", "space_group": "P4_2/mnm", "property": "magnetic ground state among collinear orders", "method": {"name": "r²SCAN+U+rVV10 (U = 3 eV on W)", "program": "dft", "known_error": "On oxides and halides with a U in our tests, it told rightly whether a magnet has a net moment or is an antiferromagnet in 158 of 184, missed measured ordered moments by 0.3 μB on average, and gave an order to 10 of 11 that really have none. Its competing phases and elements may have used one too. Put on one zero, their energies agreed within 0.13 meV per atom in nine of ten, but about one magnetic run in fifty ended in another state."}, "notes": ["The moments are spins alone, and a site's is that within a sphere whose radius is about 0.4 of its atom's shortest bond. That holds only a third to three quarters of a 4d or 5d ion's spin.", "The values with spin–orbit coupling rest on a further run, with no atom moved and the spins started along c. All the others leave it out.", "The magnetic orders were compared without spin–orbit coupling, which is strong on W, and can change which is lowest.", "A U can give moments to a compound with one d electron that really has none, as it does the metal SrVO₃, and VO₂, whose ions really pair."], "caution": "Some of these results are doubtful; see the notes after them.", "values": {"magnetic_order": "antiferromagnetic", "kind_of_order_is_decided_in_this_method": true, "net_moment_μB_per_formula_unit": 0.0, "site_moments_μB": {"W": [0.48, -0.48], "O": [0.08, -0.08]}, "with_spin_orbit": {"sizes_of_spin_moments_μB": {"W": 0.46}}, "without_it_on_the_same_k_points": {"sizes_of_spin_moments_μB": {"W": 0.48}}, "list_of_orders": [{"order": "the ground state's order (spins opposed in none of the W–W pairs at 3.79 Å, none at 4.17 Å and all at 7.44 Å)", "energy_meV_per_magnetic_atom": -1.8}, {"order": "spins opposed in none of the W–W pairs at 3.79 Å, none at 4.17 Å and half at 7.44 Å", "energy_meV_per_magnetic_atom": -0.9}, {"order": "parallel spins", "energy_meV_per_magnetic_atom": 0}, {"order": "spins opposed in none of the W–W pairs at 3.79 Å, half at 4.17 Å and half at 7.44 Å", "energy_meV_per_magnetic_atom": 4.1}, {"order": "spins opposed in all of the W–W pairs at 3.79 Å, none at 4.17 Å and half at 7.44 Å", "energy_meV_per_magnetic_atom": 14.6}]}, "structure": {"cell": {"a": 12.693, "c": 3.784}, "sites": [["W", "4f", 0.116, 0.116, 0], ["O", "4g", 0.3888, 0.6112, 0], ["I", "4g", 0.1075, 0.8925, 0], ["I", "8i", 0.1089, 0.3273, 0]], "relaxed_in": "r²SCAN+U+rVV10 (U = 3 eV on W)", "starting_structure": "a calculated one from the Materials Project"}, "ground_state": {"method": "r²SCAN+U+rVV10", "program": "dft", "energy_above_hull_meV_per_atom": 17}, "notes_on_the_results": {"notes": ["By their coarse meshes of k-points, the list's energies can be several meV off.", "Learned potentials relaxed some other structures of this formula and put them higher, and DFT didn't calculate them, so one may still be lower.", "Spins are parallel out to 5.63 Å, and opposed in all of the W–W pairs at 7.45 Å and in none at 7.57 Å. The spins form (100) layers 3.0 to 3.4 Å apart, two up and two down. The pairs that O bridges at over 140° are W–O–W at 3.78 Å (175°), all parallel.", "This is the lowest state found from 14 collinear starts. The list's distances and energies, per W, are from rougher runs with fewer k-points, on the structure relaxed from parallel spins. With the two compared states relaxed and with the full k-points, this state lies 2.0 meV per W below parallel spins. The list leaves out further states, from +9.0 up.", "The electrons with a U may settle in several states, and this is the lowest that a search found in this cell.", "A U works against bonds between atoms of Mo or W, and favours moments in their place. In our tests the U stretched the Mo–Mo pairs of four halides 0.6 to 0.7 Å beyond their measured lengths, which r²SCAN alone missed by 0.2 to 0.3. It stretched two other crystals' by 0.2, and left several as they were. In this crystal, atoms of Mo or W have moments, and their polyhedra share edges or faces. Not all such neighbours really bond. But if these do, their moments, their couplings and the gap may be false, and a form with shorter bonds may be more stable. An oxide may also seem much more stable than it is: of 36 with such moments, the U lowered the energy above the hull in 28, and by over 100 meV per atom in 11.", "The gap in r²SCAN+U+rVV10 may be too narrow, but a U on Mo or W can also open a gap in a crystal that is really a metal."]}}